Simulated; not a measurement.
{"formula": "Hg3Ta2(SO4)F10", "space_group": "Fdd2", "property": "Bader charges", "method": {"name": "r²SCAN+rVV10, with Bader's analysis of the density", "program": "our DFT code", "known_error": "In our tests on over 100 crystals, our DFT code's and VASP's mean charges of an element differed by 0.01 e in the median, and by about 0.3 e at most, in perchlorates, where our DFT code's match a calculation with all the electrons."}, "notes": ["Sites are numbered by element in the order of the structure's list, and are given only where an element's atoms differ by 0.05 e or more.", "A Bader charge is not an oxidation state: in a salt it's usually smaller, and in an alloy it also counts how the atoms share the space.", "Our own script averages the atoms' charges, and gives any maximum of the density on a bond between two like atoms of a non-metal or metalloid to those atoms.", "The values leave out spin–orbit coupling.", "The remaining notes are on the crystal's structure and ground state.", "In a wide-gap oxide of Ti, V, Nb, Ta, Mo or W, the gap in r²SCAN+rVV10 is typically 0 to 15% below the measured edge of absorption, by our tests."], "values": {"mean_charges_e": {"Hg": 0.58, "Ta": 3.26, "S": 4.12, "O": -1.38, "F": -0.69}, "charges_of_unlike_sites_e": {"Hg1": 0.52, "Hg2": 0.61}, "mean_basin_volumes_Å3": {"Hg": 25.8, "Ta": 8.7, "S": 3.4, "O": 15.0, "F": 15.3}}, "structure": {"cell": {"a": 15.735, "b": 18.003, "c": 8.791}, "sites": [["Hg", "8a", 0, 0, 0], ["Hg", "16b", 0.1142, 0.1003, 0.9604], ["Ta", "16b", 0.0579, 0.3047, 0.7286], ["S", "8a", 0, 0, 0.5848], ["O", "16b", 0.041, 0.4444, 0.1801], ["O", "16b", 0.0628, 0.0365, 0.4807], ["F", "16b", 0.0446, 0.1995, 0.7323], ["F", "16b", 0.0607, 0.1848, 0.2272], ["F", "16b", 0.064, 0.3045, 0.9449], ["F", "16b", 0.0666, 0.3072, 0.5145], ["F", "16b", 0.0748, 0.4088, 0.7337]], "relaxed_in": "r²SCAN+rVV10", "starting_structure": "a calculated one from the Materials Project"}, "ground_state": {"method": "r²SCAN+rVV10", "program": "our DFT code", "energy_above_hull_meV_per_atom": 0, "magnetic_order": "none"}, "run_times": {"this_property": ["Our DFT code, r²SCAN+rVV10 single point with Bader charges (40 atoms, 60 k-points): 52 s on 16 vCPUs (AMD EPYC)."]}}